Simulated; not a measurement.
{"formula": "NaCeSe4", "space_group": "P4/nbm", "property": "effective masses", "method": {"name": "r²SCAN+rVV10 without spin–orbit coupling or phonons, as the bare bands' conductivity masses, averaged over each edge's carriers at 300 K", "program": "The DFT code and BoltzTraP2 26.3.1", "known_error": "We have no test on magnets or on bands as narrow as its holes', whose masses depend strongly on the functional, and whose real carriers often hop as small polarons."}, "notes": ["A carrier's mass is the harmonic mean over directions.", "The distance to the next band is the least at one k-point, among the states within 0.1 eV of the edge.", "A density-of-states mass is that of one band with both spins which would hold as many carriers.", "The moments are held in their order, which a real crystal may have lost at 300 K. Another order, even of nearly the same energy, can halve or double a heavy mass.", "Values are capped at 50 mₑ. A heavier mass is only rough, and the interpolation's noise can make it far too light.", "Coordinates of k are in the reciprocal axes of the conventional cell.", "The remaining notes are on the crystal's structure and ground state.", "r²SCAN leaves the 4f electron of trivalent Ce at the Fermi level, which can make an insulator a metal. A partly filled 4f shell has several states in r²SCAN, and a calculation can end in one that is up to 0.1 eV per atom above the lowest.", "Beside the open 4f shell of trivalent Ce, Eu or Yb, the gap in r²SCAN+rVV10 usually opens at the 4f levels, and was 4 to 8 times too narrow in our tests on five oxides.", "r²SCAN+rVV10 can choose the wrong magnetic order, or give one to a crystal that really has none."], "caution": "Some of these results are doubtful; see the notes after them.", "structure": {"origin_choice": 2, "cell": {"a": 6.307, "c": 7.57}, "sites": [["Na", "2a", 0.25, 0.25, 0], ["Ce", "2b", 0.25, 0.25, 0.5], ["Se", "8m", 0.1156, 0.8844, 0.2592]], "relaxed_in": "r²SCAN+rVV10", "starting_structure": "a guess, made by putting other elements into another crystal's structure, and relaxing or resizing it with learned potentials"}, "values": {"electron_mass_mₑ": 0.87, "electron_masses_by_direction_mₑ": {"in the ab plane": 0.59, "along c": 23}, "electron_density_of_states_mass_mₑ": 3.7, "effective_density_of_conduction_states_at_300_K_per_cm3": 1.8e+20, "conduction_bottom_at": "near k = (0.27, 0.27, 0.04)", "distance_to_the_next_conduction_band_of_its_spin_eV": 0.0, "distance_to_the_conduction_bottom_of_the_other_spin_eV": 0.13, "hole_mass_mₑ": 4.0, "hole_masses_by_direction_mₑ": {"in the ab plane": 2.6, "along c": "over 50"}, "hole_density_of_states_mass_mₑ": 3.6, "effective_density_of_valence_states_at_300_K_per_cm3": 1.7e+20, "valence_top_at": "Z", "distance_to_the_next_valence_band_of_its_spin_eV": 0.0, "distance_to_the_valence_top_of_the_other_spin_eV": 0.45}, "ground_state": {"method": "r²SCAN+rVV10", "program": "dft", "energy_above_hull_meV_per_atom": 20, "magnetic_order": "ferromagnetic", "kind_of_order_is_decided_in_this_method": false}, "notes_on_the_results": {"notes": ["Holes, whose edge lies at Z: 2.65 mₑ in the ab plane and 280 along c, with a harmonic mean of 3.96. Their density-of-states mass, that of one band with both spins which would hold as many carriers as all their valleys do, is 3.58 mₑ. At the edge's own wavevector, the next band of its spin lies 0.06 eV lower. Among the states within 0.1 eV of the edge, that vertical distance falls to zero. The other spin's edge lies about 0.45 eV lower.", "HSE06 puts the valence top at Γ, so the holes' masses may differ from these.", "The gap of these bands, 0.48 eV, is well under HSE06's, 1.41, so their edges may be other states than the real ones, or have other shapes.", "The conduction band may be cerium's 4f, which r²SCAN misplaces.", "The interpolation failed our checks on a uniform k-mesh of 192 points, so these masses are from one of 490, with any finer points near the band edges.", "The remaining notes are on the crystal's structure and ground state.", "The magnetic order is undecided, since the states that were compared may fill their orbitals differently.", "An earlier run with moments ended about 28 meV per atom below the ground state that is given, in a state of the electrons that the final runs didn't find again. So the crystal's energy is probably too high by about that, and the differences between its magnetic orders are in doubt."]}, "run_times": {"this_property": ["r²SCAN+rVV10 single point with band energies, 16 runs (12 atoms, 288 k-points, spin-polarised): from 60 s (bands at 2 k-points) to 3.2 min (bands at 329 k-points) on 16 vCPUs (Intel Xeon), summing to 29 min.", "BoltzTraP2, band interpolation and Boltzmann transport (12 atoms, 15 bands, 669 irreducible k-points): 18 s on 4 vCPUs (AMD EPYC).", "BoltzTraP2, band interpolation and Boltzmann transport (12 atoms, 15 bands, 1,834 irreducible k-points): 74 s on 32 vCPUs (AMD EPYC).", "Together these used 8.3 vCPU-hours."]}}